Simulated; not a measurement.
{"formula": "CuS", "space_group": "P6_3/mmc", "property": "relaxed structure and ground state", "method": {"name": "revPBE", "program": "dft", "in_general": "The crystal is relaxed with density functional theory in a plane-wave PAW code, using revPBE, a GGA functional, with spin. DFT starts from a learned potential's guess (PET-MAD or PET-OMat) where that lies near the starting structure, and from the starting structure too where the guess goes far. A few collinear magnetic orders are tried wherever a moment survives, and the relaxation keeps the starting symmetry unless such an order lowers it. All this is at 0 K, for perfectly ordered crystals, without zero-point energy, spin–orbit coupling, a Hubbard U or long-range dispersion forces."}, "structure": {"cell": {"a": 3.84, "c": 16.665}, "sites": [["Cu", "2c", "1/3", "2/3", 0.25], ["Cu", "4f", "1/3", "2/3", 0.6069], ["S", "2d", "1/3", "2/3", 0.75], ["S", "4e", 0, 0, 0.0639]], "relaxed_in": "revPBE", "starting_structure": "a measured one from the Crystallography Open Database", "before_relaxation": {"space_group": "P6_3/mmc", "cell": {"a": 3.796, "c": 16.382}, "sites": [["Cu", "2c", "1/3", "2/3", 0.25], ["Cu", "4f", "1/3", "2/3", 0.6072], ["S", "2d", "1/3", "2/3", 0.75], ["S", "4e", 0, 0, 0.0637]]}}, "values": {"volume_Å3_per_atom": 17.73, "density_g_per_cm3": 4.48, "formation_energy_eV_per_atom": -0.149, "band_gap_eV": 0.0, "magnetic_order": "none"}, "measured": ["Measured at an unlisted temperature: a = 3.796 Å and c = 16.382 Å (Ohmasa et al., Mineralogical Journal, 1977; COD 9009723). The relaxed volume is 4.1% larger. In the measured cell, the relaxed fractional coordinates put every atom within 0.01 Å of its measured place."], "notes_on_the_results": {"notes": ["Relaxed CuS: space group P6_3/mmc, 12 atoms in the primitive cell, 17.73 Å³ per atom, 4.48 g/cm³", "Neighbours: Cu1 has 3 S at 2.22 Å [CuS₃ trigonal plane]. Cu2 has 4 S (3 at 2.33 and 1 at 2.39 Å) [CuS₄ tetrahedron]. S1 has 5 Cu (3 at 2.22 and 2 at 2.39 Å). S2 has 1 S at 2.13 Å and 3 Cu at 2.33 Å. The shortest Cu–Cu distance is 3.26 Å.", "Formation energy: −0.149 eV per atom, from fcc Cu (space group Fm-3m) and orthorhombic S₈ (space group Fddd).", "Magnetism: no moments. No lower state came from starting with parallel spins.", "Band gap (revPBE): none, so it is a metal. The density of states at the Fermi level, averaged over about 0.1 eV, is 0.32 per eV per atom."]}, "run_times": {"this_calculation": ["revPBE single point, 5 runs (12 atoms): from 7 s (243 k-points, light settings) to 21 s (243 k-points, spin-polarised, light settings) on 4 vCPUs, summing to 58 s.", "revPBE relaxation (12 atoms, 300 k-points, 6 steps): 26 s on 4 vCPUs (AMD EPYC).", "revPBE single point with band energies (12 atoms, 300 k-points, bands at 114 k-points): 24 s on 4 vCPUs (Intel Xeon).", "Together these used 7.2 vCPU-minutes."]}}